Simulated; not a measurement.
{"formula": "ScMgNiZn", "space_group": "F-43m", "property": "optical response and colour of a metal", "method": {"name": "r²SCAN", "program": "dft", "known_error": "In our tests on 21 metals, its reflectance near 633 nm missed the measured one by 4 percentage points in the median, but by 19 to 28 in copper, TiN and AuAl₂, and in an earlier test by 38 in VN."}, "notes": ["The spectrum is that of independent particles, without local fields or spin–orbit coupling. The free electrons' damping isn't calculated, but taken as 0.1 eV. The transitions between bands are smeared by 0.1 eV, and their lifetimes, which would smooth peaks and dips, are left out.", "A reflectance is a flat surface's at normal incidence, and the colour is that of its mirror reflection in daylight. They and ε are means over polarisations. The film is free-standing and has that mean ε, and the sunlight is AM1.5G. The sphere is far smaller than the wavelength, and a value for a range is a mean over photon energy. The dip is the lowest clear local minimum from 390 to 750 nm, and its place is only rough.", "The lowest plasmon is taken as the first energy at which ε₁ rises through zero with an ε₂ under 2, or under 5 if that zero is sharp. The strongest peak of energy loss can lie far higher. Over 8 eV ε₁ often grazes zero, so the plasmon can be many eV wide, and another zero could have counted. Its energy hasn't been tested against measurement."], "structure": {"cell": {"a": 6.352}, "sites": [["Sc", "4a", 0, 0, 0], ["Mg", "4b", 0.5, 0.5, 0.5], ["Ni", "4c", 0.25, 0.25, 0.25], ["Zn", "4d", 0.75, 0.75, 0.75]], "relaxed_in": "r²SCAN", "starting_structure": "a calculated one from the Open Quantum Materials Database"}, "values": {"unscreened_plasma_energy_of_free_electrons_eV": 5.5, "lowest_plasmon_eV": 13.13, "interband_onset_eV": null, "reflectance_percent": {"450 nm": 42, "550 nm": 42, "633 nm": 56, "650 nm": 57}, "permittivity_at_633_nm": {"ε1": -5.2, "ε2": 10}, "dip_in_reflectance": {"wavelength_nm": 520, "reflectance_percent": 40}, "interband_ε2": {"0.5 eV": 103, "0.75 eV": 50, "1 eV": 19, "1.25 eV": 10, "1.5 eV": 8.8, "2 eV": 9.6, "3 eV": 11, "5 eV": 5.9}, "plasmonic_quality_−ε1/ε2_at_633_nm": 0.5, "colour_CIELAB": {"L*": 73, "a*": 10, "b*": 3, "C*": 10}, "sunlight_absorbed_by_an_opaque_piece_percent": 36, "daylight_through_a_10_nm_film_percent": 43, "absorption_of_a_small_sphere_in_water_um2_per_um3": {"400 to 700 nm": 23, "700 to 1350 nm": 6.7}, "mean_interband_ε2_from_800_to_2500_nm": 33}, "ground_state": {"method": "r²SCAN", "program": "dft", "energy_above_hull_meV_per_atom": 78, "magnetic_order": "none"}, "notes_on_the_results": {"notes": ["The mean ε₁ first rises through zero at 2.34 eV, but with an ε₂ of 9.0 that is too damped to count as a plasmon. The lowest zero that is sharp, or has little loss, is the plasmon at 13.13 eV.", "Up to 8 eV, the mean ε₂ of the transitions between bands has local peaks of 100 at 0.4 eV, 12 at 3.2 eV and 6.9 at 6.1 eV. It is already over 1 at 0.3 eV, the lowest energy that is looked at, so no onset is given. A clear window, in which it stays under 1 just above the plasmon, is looked for only where the plasmon lies under 5 eV.", "Between 0.5 and 5 eV, a small sphere of it in water absorbs with its most prominent peak at 2.16 eV, where its cross-section for each volume is 27 μm² per μm³ and ε is −2.6 + 8.4i. By 5 eV that cross-section has risen further, to 89. The sphere's plasmon needs ε₁ near −3.5 and a small ε₂."]}, "run_times": {"this_property": ["r²SCAN single point with independent-particle optics (4 atoms, 1,024 k-points, 57 bands, k·p interpolation between the k-points): 26 s on 4 vCPUs (AMD EPYC)."]}}